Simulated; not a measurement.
{"formula": "LaYO3", "space_group": "Ibca", "property": "core-level binding energy in X-ray photoemission", "of": {"line": "La 3d5/2"}, "method": {"name": "HSE06 without the valence electrons' spin–orbit coupling, with a core electron taken out of one atom in a supercell of 40 atoms, and the valence electrons relaxed (ΔSCF)", "program": "dft", "known_error": "In our tests without moments, this calculation in HSE06 put 15 measured lines of elements past Ti too low by 0.4 to 2.8 eV, so only differences between one element's crystals should be set against measurements."}, "notes": ["The hole leaves the supercell charged. The DFT code adds 0.61 eV for its periodic images, with the electrons' permittivity of 3.9 that it gives in r²SCAN.", "Counted from the valence band's top, an energy tells as much of that top as of the atom's charge, and a spectrum that is counted from the Fermi level would lie higher.", "A real line of La is often split, since a hole can change the filling of the f shell or couple to it, and this gives only one energy for it.", "The sites of La are numbered as the structure lists them, and a value without a site is the mean over its atoms.", "The energies are the calculation's own, with no measured line to set their scale. In the supercell, the DFT code's search for a lower state of the electrons was off. Satellites, vibrations and surfaces are left out.", "The remaining notes are on the crystal's structure and ground state.", "The gap in r²SCAN is typically 20 to 30% too narrow, by our tests."], "caution": "The crystal's structure or ground state is in some doubt; see the notes after the results.", "structure": {"cell": {"a": 10.971, "b": 10.992, "c": 11.023}, "sites": [["La", "8a", 0, 0, 0], ["La", "8d", 0.25, 0.2236, 0], ["Y", "8c", 0.2182, 0, 0.25], ["Y", "8e", 0, 0.25, 0.2779], ["O", "16f", 0.098, 0.142, 0.1342], ["O", "16f", 0.1308, 0.1037, 0.8497], ["O", "16f", 0.1404, 0.1262, 0.3907]], "relaxed_in": "r²SCAN", "starting_structure": "an ordered model of a disordered alloy, made by putting other elements into a structure from the Materials Project or the Crystallography Open Database and relaxing it with the learned potential PET-OMat"}, "values": {"binding_energy_from_the_valence_band_top_eV": 826.47, "binding_energy_from_the_valence_band_top_by_site_eV": {"La1": 826.43, "La2": 826.5}, "counted_from": "the valence band's top"}, "ground_state": {"method": "r²SCAN", "program": "dft", "energy_above_hull_meV_per_atom": 32, "magnetic_order": "none"}, "notes_on_the_results": {"notes": ["The same calculation in plain r²SCAN gives a mean of 828.92 eV. Part of that difference is the core's own, and alike in all of the element's crystals.", "The remaining notes are on the crystal's structure and ground state.", "Another structure of this formula, one from the Materials Project in space group Pnma, lies 16 meV per atom below the crystal."]}, "run_times": {"this_property": ["HSE06 single point (40 atoms, 2×2×2 k-mesh): 30 s on 16 vCPUs (AMD EPYC).", "r²SCAN DFPT permittivity and Born charges with their ground state (40 atoms, 16 k-points, further k-points of its own for the field's response): 27 s on 16 vCPUs (AMD EPYC).", "pydefect, image-charge correction: 2 s on 4 vCPUs (AMD EPYC).", "HSE06 ΔSCF core-level binding energy from a ground state and a spin-polarised core-hole run (40 atoms, 2×2×2 k-mesh): 15 min on 32 vCPUs (AMD EPYC).", "HSE06 ΔSCF core-level binding energy from a ground state and a spin-polarised core-hole run (40 atoms, 2×2×2 k-mesh): 26 min on 16 vCPUs (AMD EPYC).", "r²SCAN single point (40 atoms, 2×2×2 k-mesh): 20 s on 4 vCPUs (AMD EPYC).", "r²SCAN ΔSCF core-level binding energy from a ground state and a spin-polarised core-hole run, 2 runs (40 atoms, 2×2×2 k-mesh): 37 to 52 s each on 16 vCPUs (AMD EPYC).", "Together these used 16 vCPU-hours."]}}